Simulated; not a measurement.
{"material": "amorphous Ge₃₈S₃₈Te₂₄", "family": "infrared chalcogenide glasses", "design": {"base": "S", "second": "Te", "second_percent": 24, "third": "Ge", "third_percent": 38, "fourth": null, "fourth_percent": 0}, "nominal_atomic_percent": {"Ge": 38.0, "S": 38.0, "Te": 24.0}, "method": "One cell of this glass, which learned potentials quenched from the melt and DFT then relaxed. One cell's values scatter about the glass's. The melts were cooled under a load, which was chosen to bring six trial glasses near their measured densities. So fast a quench leaves more disorder than a real glass has, and the composition may really crystallise or unmix. VASP then calculated the cells in r²SCAN+rVV10 at one k-point, without spin. A learned potential proposes how the ions follow a strain or a field, and directions in which it slides are pinned. That can leave one cell's modulus a fifth too high. The moduli are Voigt's averages, an upper bound. Neighbours are counted within 0.4 Å of the sum of their covalent radii but not across four-membered rings, and their means are over the atoms. The mean bond length averages each kind of bond's median. The formation energy is from the elements' crystals and molecules, with no correction. The electrons' responses are plain r²SCAN's. The spectrum is of independent electrons on a finer mesh, with the empty bands raised by HSE06's shift. Tauc's line is fitted where α is 100,000 to 400,000 per cm. The index is at 1550 nm, from that spectrum alone. The index leaves out the defects' absorption, below the Tauc gap or under 0.25 eV in r²SCAN. A nearly gapless cell's index can be a fifth from the others'.", "check_against_measurements": {"summary": "Against measurements on chalcogenide films and glasses, this method's mean error, and its root-mean-square error in a change, were: density 3% low and 4% (32 cases, and 1 with no value); Young's modulus 14% low and 20% (32 cases); index 7% high and 11% (18 cases); dielectric constant κ 4% high and 24% (8 cases, and 2 with no value); Tauc gap 22% low and 29% (27 cases). Over amorphous materials of all sorts, they were 1% high and 2% for 50 bond lengths, and 1% high and 13% for 53 coordination numbers. Between like materials the Tauc gap did no better than predicting no change. There were too few cases to judge dielectric constant κ. No formation energy or thermal conductivity was compared.", "properties": {"density": {"bar": "met", "least_change_taken_as_resolved": "10%"}, "Young's modulus": {"bar": "missed, with an error in a change of 20%, against a bar of 13% and 44% for predicting no change", "least_change_taken_as_resolved": "22%"}, "refractive index": {"bar": "missed, with an error in a change of 11%, against a bar of 3.5% and 22% for predicting no change", "least_change_taken_as_resolved": "13%"}, "mean bond length": {"bar": "missed, with an error in a change of 2.7% among films, against a bar of 2% and 22% for predicting no change", "least_change_taken_as_resolved": "4%"}, "mean coordination number": {"bar": "missed, with an error in a change of 13% (15% among films), against a bar of 10% and 69% for predicting no change", "least_change_taken_as_resolved": "17%"}}, "failed": {"Tauc gap, between like materials": "an error in a change of 29%, against a bar of 9% and 24% for predicting no change"}}, "atoms_in_the_cell": {"Ge": 38, "S": 38, "Te": 24}, "density_g_per_cm3": 4.11, "youngs_modulus_gpa": 24.309, "mean_coordination": 2.72, "mean_bond_length_angstrom": 2.404, "formation_energy_ev_per_atom": -0.14, "static_dielectric_constant": 12.711, "refractive_index": 3.038, "tauc_gap_ev": 0.89, "bulk_modulus_gpa": 18.179, "shear_modulus_gpa": 9.517, "electronic_dielectric_constant": 8.31, "hse06_gap_between_levels_at_gamma_ev": 1.033, "failures": [], "structure_from_the_learned_potential": {"cubic_cell_side_angstrom": 14.101, "positions_angstrom": {"Ge": [[7.048, 12.334, 5.751], [4.187, 3.204, 9.884], [12.581, 10.104, 7.676], [9.284, 8.915, 0.886], [4.805, 6.628, 5.119], [9.995, 3.333, 0.225], [6.123, 12.215, 11.622], [5.547, 5.981, 11.224], [8.797, 0.776, 2.138], [12.139, 1.751, 12.087], [3.674, 3.523, 13.294], [11.928, 9.076, 4.423], [10.867, 12.811, 10.784], [4.057, 13.677, 0.086], [1.607, 8.029, 3.526], [5.369, 1.113, 7.574], [7.51, 6.695, 2.036], [5.873, 13.177, 2.341], [9.471, 10.939, 11.643], [13.644, 0.577, 7.608], [2.425, 0.624, 5.632], [7.373, 12.652, 9.499], [0.671, 11.914, 5.674], [10.92, 5.177, 11.289], [11.671, 6.347, 7.915], [8.519, 1.439, 5.544], [4.215, 6.594, 9.233], [0.422, 11.472, 13.495], [2.071, 7.583, 12.413], [6.301, 8.947, 9.953], [11.194, 2.538, 3.564], [0.662, 5.623, 0.926], [12.773, 11.848, 9.501], [0.224, 13.737, 2.644], [7.086, 9.601, 3.88], [12.86, 2.542, 9.223], [13.292, 5.327, 4.143], [13.917, 9.807, 2.296]], "S": [[12.864, 11.483, 0.828], [4.024, 1.03, 9.303], [10.021, 4.027, 2.389], [2.374, 6.826, 1.71], [4.999, 0.982, 1.576], [10.859, 2.795, 10.468], [5.121, 14.098, 12.254], [10.475, 2.5, 5.689], [2.591, 12.673, 6.469], [12.434, 8.25, 8.921], [4.703, 11.768, 1.042], [11.595, 13.771, 12.672], [10.949, 0.506, 2.689], [5.6, 7.967, 8.092], [5.898, 12.912, 7.714], [1.187, 1.934, 6.949], [2.069, 0.812, 3.489], [5.295, 12.581, 4.401], [7.491, 1.858, 3.622], [2.571, 3.792, 11.245], [14.065, 1.997, 11.062], [7.877, 11.786, 12.962], [9.687, 6.819, 1.545], [10.947, 10.228, 6.199], [12.963, 6.223, 2.123], [0.378, 13.208, 9.078], [7.372, 10.24, 6.172], [12.167, 2.947, 13.951], [0.474, 9.925, 6.634], [4.432, 1.628, 5.66], [8.021, 12.808, 1.987], [13.316, 3.082, 3.909], [9.151, 4.739, 12.821], [9.002, 13.35, 5.698], [13.059, 13.381, 5.776], [7.21, 7.468, 11.345], [1.067, 11.581, 3.442], [8.579, 1.614, 0.091]], "Te": [[6.511, 3.601, 11.019], [3.984, 8.974, 4.165], [6.333, 4.49, 1.385], [9.907, 10.248, 3.065], [10.678, 8.994, 12.797], [13.966, 6.31, 12.66], [1.574, 3.234, 0.873], [8.511, 10.241, 9.204], [1.347, 6.059, 5.319], [13.916, 10.333, 11.218], [2.159, 8.047, 9.826], [4.215, 6.294, 13.452], [6.695, 8.814, 0.764], [7.469, 6.997, 4.642], [7.432, 2.656, 7.569], [4.474, 4.595, 3.412], [3.828, 4.582, 7.719], [4.407, 10.408, 11.007], [11.125, 6.422, 5.268], [9.435, 5.798, 9.043], [2.076, 9.621, 0.174], [13.743, 4.854, 8.452], [1.419, 13.927, 13.965], [9.224, 0.328, 9.551]]}}, "structure_relaxed_by_dft": {"cubic_cell_side_angstrom": 14.169, "positions_angstrom": {"Ge": [[6.937, 12.411, 5.765], [4.183, 3.272, 9.954], [12.631, 10.189, 7.667], [9.393, 8.967, 0.936], [4.716, 6.694, 5.061], [10.006, 3.348, 0.291], [6.418, 12.356, 11.572], [5.598, 6.038, 11.356], [8.739, 0.782, 2.181], [12.218, 1.784, 12.211], [3.554, 3.502, 13.316], [12.03, 9.132, 4.423], [10.96, 12.846, 10.761], [4.299, 13.658, 13.977], [1.455, 8.049, 3.611], [5.311, 1.077, 7.759], [7.606, 6.727, 2.093], [5.778, 13.244, 2.318], [9.676, 10.916, 11.658], [13.131, 0.723, 7.461], [2.24, 0.592, 5.889], [7.592, 12.677, 9.42], [0.828, 11.716, 5.552], [10.974, 5.154, 11.47], [11.791, 6.399, 8.044], [8.389, 1.481, 5.54], [4.244, 6.657, 9.354], [0.808, 11.572, 13.261], [2.074, 7.522, 12.508], [6.353, 9.062, 10.043], [11.128, 2.573, 3.635], [0.603, 5.615, 0.96], [12.882, 11.948, 9.457], [0.078, 13.681, 3.138], [7.036, 9.644, 3.914], [13.025, 2.68, 9.352], [13.327, 5.302, 4.213], [14.004, 10.055, 2.05]], "S": [[13.426, 11.873, 0.628], [4.024, 1.044, 9.542], [9.949, 4.045, 2.458], [2.282, 6.912, 1.698], [4.808, 0.921, 1.497], [10.926, 2.818, 10.655], [5.918, 0.115, 12.518], [10.313, 2.596, 5.724], [2.554, 12.648, 6.597], [12.235, 8.435, 9.01], [4.729, 11.788, 0.964], [11.688, 13.821, 12.655], [10.883, 0.519, 2.801], [5.616, 8.051, 8.207], [5.895, 12.946, 7.815], [0.982, 1.912, 7.134], [1.935, 0.798, 3.733], [5.191, 12.667, 4.394], [7.356, 1.876, 3.604], [2.544, 3.994, 11.244], [14.169, 2.165, 11.311], [7.999, 11.539, 12.97], [9.804, 6.88, 1.657], [11.019, 10.323, 6.172], [12.962, 6.174, 2.178], [0.145, 13.52, 9.003], [7.3, 10.314, 6.193], [12.171, 2.904, 14.151], [0.46, 9.792, 6.646], [4.309, 1.564, 5.879], [7.937, 12.893, 1.946], [13.267, 3.042, 3.989], [9.163, 4.803, 13.008], [8.883, 13.446, 5.658], [13.295, 13.082, 5.321], [7.246, 7.563, 11.442], [1.352, 11.515, 3.341], [8.607, 1.61, 0.122]], "Te": [[6.516, 3.626, 11.118], [3.935, 9.043, 4.026], [6.372, 4.548, 1.357], [9.895, 10.3, 3.131], [10.973, 9.152, 13.022], [13.958, 6.317, 12.749], [1.508, 3.221, 0.874], [8.635, 10.201, 9.209], [1.42, 5.878, 5.28], [13.954, 10.325, 11.197], [2.227, 8.193, 9.959], [4.253, 6.241, 13.627], [6.796, 8.793, 0.742], [7.414, 7.009, 4.719], [7.389, 2.624, 7.662], [4.574, 4.534, 3.433], [3.98, 4.656, 7.752], [4.519, 10.681, 11.024], [11.199, 6.437, 5.414], [9.556, 5.747, 9.143], [2.094, 9.561, 0.21], [13.866, 5.198, 8.985], [2.177, 13.733, 12.522], [9.349, 0.362, 9.487]]}}, "run_times": ["melt and quench on a learned NEP in LAMMPS, and an anneal on PET-MAD-S 1.6, 6 runs (100 atoms): 888 to 1,217 s each on 4 vCPUs (AMD EPYC, Intel Xeon).", "r²SCAN+rVV10 relaxation in VASP, 6 runs (100 atoms): 269 to 1,608 s each on 16 vCPUs (AMD EPYC, Intel Xeon).", "r²SCAN response to a field in VASP, 3 runs (100 atoms): 1,191 to 4,229 s each on 16 vCPUs (AMD EPYC, Intel Xeon).", "r²SCAN+rVV10 force constants in VASP, 3 runs (100 atoms): 592 to 641 s each on 16 vCPUs (AMD EPYC, Intel Xeon).", "r²SCAN+rVV10 elastic constants in VASP, 6 runs (100 atoms): 611 to 1,251 s each on 16 vCPUs (AMD EPYC, Intel Xeon).", "HSE06 levels in VASP, 4 runs (100 atoms): 141 to 240 s each on 16 vCPUs (AMD EPYC, Intel Xeon).", "r²SCAN optical spectrum in VASP, 4 runs (100 atoms): 375 to 427 s each on 16 vCPUs (Intel Xeon).", "r²SCAN response to a field in VASP, with no result: 3,546 s on 16 vCPUs (Intel Xeon)."]}